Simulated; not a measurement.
{"material": "amorphous Zr₀.₆Ga₀.₄O₁.₈ on Si", "family": "amorphous insulators on silicon, germanium and other cubic channels", "design": {"channel": "Si", "host": "Zr", "guest": "Ga", "share": 0.4, "nitrogen": 0}, "what": "one cell of amorphous Zr₀.₆Ga₀.₄O₁.₈", "formula": "Ga16Zr24O72", "method": "Quenched from the melt with the learned potential PET-MAD, which also gave the vibrations, and relaxed with its cell in r²SCAN (our DFT code). The gap with vibrations is from one snapshot, so its difference from the gap at rest is noisy. A gap is at Γ. It passes over one filled level for every 20 anions, and up to as many empty ones that are spread over fewer than ten atoms. The optical permittivity is from r²SCAN in VASP.", "check_against_measurements": {"summary": "This method failed its check, against internal photoemission from one group on 12 channels and photoemission from seven groups on silicon. Between channels, a change in the insulator's conduction edge over the channel's valence edge was 0.68 eV off (root mean square), where 0.5 was allowed and predicting no change gives 0.70. A change of insulator was 0.69 eV off for electrons, against 0.64, and 0.87 for holes, against 0.92. Without silica, both were about twice as far off as predicting no change. Against internal photoemission, the conduction edges of insulators other than silica lay 0.5 eV too low on silicon, on average, and 0.5 eV too high on germanium. Barriers for holes were 0.7 eV too high on average, and Al₂O₃'s and HfO₂'s on silicon 0.9 to 2.3 eV too high. Nine of the alloy channels weren't compared, SiGe among them. The channel's gap, which the barrier for electrons subtracts, is unchecked, as are the density, the permittivity and the bonds.", "properties": {}}, "caveats": ["By our own rule, a cell is partly crystallised if its cations' strongest Bragg peak is over half a perfect crystal's. Glassy ones have 0.15 to 0.4 of it, and some lie between.", "The hybrid's gaps of these glasses can miss those of real films by about 2 eV either way. Silica's is 9.9 eV against a measured 8.9 (Afanas'ev and Stesmans, 2000)."], "quench_ps": 14.4, "partly_crystallised": false, "density_g_cm3": 5.269, "optical_permittivity_zz": 4.231, "gap_ev": {"r2scan": 4.162, "hse06": 5.254, "dielectric_dependent_pbe0": 5.876, "dielectric_dependent_pbe0_with_vibrations": 5.482}, "cations": {"Ga": {"anions_around": 4.562, "median_bond_angstrom": 1.881}, "Zr": {"anions_around": 6.583, "median_bond_angstrom": 2.139}}, "largest_force_left_ev_angstrom": 0.063, "structure_from_learned_potential": {"lattice_angstrom": [[11.21, 0.0, 0.0], [0.0, 11.21, 0.0], [0.0, 0.0, 11.21]], "sites_fractional": [["O", 0.5394, 0.4285, 0.9964], ["Ga", 0.0391, 0.0698, 0.2383], ["Ga", 0.0943, 0.236, 0.4924], ["Ga", 0.8533, 0.2392, 0.3888], ["Zr", 0.6983, 0.975, 0.8361], ["O", 0.1014, 0.0932, 0.4089], ["O", 0.8609, 0.9298, 0.6817], ["O", 0.1945, 0.1492, 0.1985], ["Zr", 0.3556, 0.5436, 0.2937], ["O", 0.4269, 0.4327, 0.4414], ["O", 0.3819, 0.754, 0.9303], ["Zr", 0.4757, 0.9935, 0.6277], ["Ga", 0.5866, 0.097, 0.3432], ["O", 0.6826, 0.2081, 0.4152], ["O", 0.8298, 0.85, 0.1445], ["O", 0.9896, 0.7984, 0.5191], ["O", 0.6093, 0.6047, 0.811], ["O", 0.6303, 0.5526, 0.5427], ["O", 0.0014, 0.3273, 0.4031], ["Ga", 0.7542, 0.4868, 0.2123], ["Zr", 0.3196, 0.805, 0.0847], ["Zr", 0.9739, 0.506, 0.3622], ["Ga", 0.2874, 0.7708, 0.6553], ["Ga", 0.6428, 0.6759, 0.4013], ["O", 0.8344, 0.131, 0.7683], ["O", 0.5208, 0.0675, 0.7905], ["Zr", 0.7055, 0.3756, 0.9332], ["O", 0.1746, 0.526, 0.3256], ["O", 0.6608, 0.2763, 0.7996], ["Ga", 0.2276, 0.0555, 0.7027], ["O", 0.5377, 0.2765, 0.5774], ["Zr", 0.9777, 0.8569, 0.0175], ["O", 0.6583, 0.8109, 0.3042], ["O", 0.0307, 0.8805, 0.8549], ["O", 0.62, 0.7097, 0.0295], ["O", 0.7927, 0.3962, 0.355], ["Zr", 0.9669, 0.4912, 0.0057], ["O", 0.31, 0.9777, 0.0021], ["Zr", 0.8608, 0.8075, 0.3151], ["O", 0.1285, 0.5415, 0.0834], ["Zr", 0.3652, 0.3182, 0.5669], ["O", 0.2784, 0.725, 0.2678], ["Zr", 0.8011, 0.5372, 0.6425], ["Zr", 0.7633, 0.6666, 0.9121], ["O", 0.2475, 0.275, 0.4387], ["O", 0.8499, 0.6915, 0.7381], ["O", 0.8097, 0.0667, 0.9942], ["O", 0.4137, 0.1882, 0.0299], ["Zr", 0.1467, 0.3032, 0.8074], ["Zr", 0.6362, 0.8627, 0.131], ["O", 0.8886, 0.321, 0.969], ["O", 0.9368, 0.6682, 0.9803], ["O", 0.3211, 0.5078, 0.9052], ["O", 0.0942, 0.9803, 0.6327], ["O", 0.8138, 0.4899, 0.8252], ["Zr", 0.4758, 0.6071, 0.9565], ["O", 0.6577, 0.0401, 0.2098], ["O", 0.8739, 0.1631, 0.5404], ["O", 0.265, 0.9535, 0.3326], ["O", 0.0825, 0.213, 0.6537], ["O", 0.756, 0.3711, 0.5822], ["O", 0.4568, 0.8671, 0.1905], ["O", 0.4693, 0.8248, 0.5536], ["O", 0.2709, 0.1548, 0.8267], ["O", 0.8215, 0.949, 0.4134], ["O", 0.1537, 0.6897, 0.7188], ["O", 0.3239, 0.9196, 0.718], ["Ga", 0.1326, 0.6588, 0.2079], ["Zr", 0.4007, 0.8329, 0.3732], ["Zr", 0.5003, 0.3068, 0.1311], ["O", 0.6817, 0.2693, 0.0941], ["O", 0.7039, 0.7524, 0.543], ["O", 0.3374, 0.1213, 0.5863], ["O", 0.1345, 0.7844, 0.0878], ["O", 0.3925, 0.6164, 0.1184], ["O", 0.7916, 0.8464, 0.9171], ["Ga", 0.4482, 0.0549, 0.9387], ["Zr", 0.1104, 0.906, 0.447], ["Zr", 0.7092, 0.2114, 0.6403], ["Zr", 0.6164, 0.3914, 0.4408], ["O", 0.0845, 0.4686, 0.8417], ["O", 0.3461, 0.3994, 0.1728], ["O", 0.9281, 0.4667, 0.1854], ["O", 0.0594, 0.1503, 0.8752], ["O", 0.7647, 0.5221, 0.0448], ["O", 0.5855, 0.97, 0.9847], ["O", 0.6018, 0.8476, 0.7476], ["O", 0.0205, 0.9112, 0.288], ["O", 0.2609, 0.4014, 0.6885], ["O", 0.8944, 0.1576, 0.2449], ["Ga", 0.254, 0.4451, 0.0433], ["Ga", 0.2306, 0.5525, 0.7739], ["Ga", 0.7596, 0.9084, 0.5534], ["Zr", 0.3018, 0.1263, 0.34], ["O", 0.9353, 0.5431, 0.5364], ["O", 0.2511, 0.801, 0.4974], ["O", 0.0478, 0.0258, 0.0732], ["O", 0.4781, 0.6614, 0.3739], ["O", 0.7804, 0.6192, 0.3222], ["O", 0.657, 0.0314, 0.6079], ["Ga", 0.9059, 0.1689, 0.915], ["Ga", 0.7689, 0.1353, 0.1373], ["O", 0.1808, 0.3062, 0.9919], ["O", 0.3824, 0.6404, 0.6948], ["Ga", 0.9538, 0.0774, 0.6576], ["Zr", 0.5551, 0.6978, 0.661], ["Zr", 0.9918, 0.7909, 0.7029], ["Zr", 0.1969, 0.1211, 0.0115], ["O", 0.474, 0.0096, 0.4235], ["O", 0.4628, 0.2007, 0.2865], ["O", 0.9996, 0.6798, 0.2971], ["O", 0.5895, 0.4419, 0.2591]]}, "structure_after_r2scan": {"lattice_angstrom": [[11.126, -0.124, 0.006], [-0.124, 11.485, -0.022], [0.006, -0.022, 10.994]], "sites_fractional": [["O", 0.5366, 0.4264, 0.9958], ["Ga", 0.0381, 0.0681, 0.2382], ["Ga", 0.0932, 0.2321, 0.4894], ["Ga", 0.8548, 0.2452, 0.3867], ["Zr", 0.7017, 0.9726, 0.8347], ["O", 0.1, 0.0903, 0.4081], ["O", 0.8546, 0.9282, 0.6817], ["O", 0.1989, 0.1454, 0.2], ["Zr", 0.3557, 0.5441, 0.2975], ["O", 0.4277, 0.4341, 0.445], ["O", 0.3883, 0.7517, 0.9283], ["Zr", 0.4724, 0.9914, 0.627], ["Ga", 0.5875, 0.0985, 0.345], ["O", 0.6844, 0.2111, 0.4152], ["O", 0.8344, 0.8454, 0.145], ["O", 0.9815, 0.7981, 0.5124], ["O", 0.607, 0.6086, 0.8109], ["O", 0.6369, 0.5536, 0.5443], ["O", 0.0046, 0.3293, 0.4047], ["Ga", 0.7567, 0.4894, 0.2162], ["Zr", 0.3236, 0.811, 0.0785], ["Zr", 0.9867, 0.5062, 0.3634], ["Ga", 0.2843, 0.7733, 0.659], ["Ga", 0.6414, 0.6754, 0.398], ["O", 0.8325, 0.1275, 0.767], ["O", 0.5258, 0.0688, 0.7891], ["Zr", 0.7044, 0.3756, 0.9371], ["O", 0.175, 0.5261, 0.3306], ["O", 0.6656, 0.2772, 0.8007], ["Ga", 0.2234, 0.0583, 0.6985], ["O", 0.5372, 0.2773, 0.577], ["Zr", 0.9818, 0.8566, 0.0196], ["O", 0.6629, 0.8093, 0.3026], ["O", 0.028, 0.8795, 0.8515], ["O", 0.6217, 0.7069, 0.0349], ["O", 0.7939, 0.3977, 0.3566], ["Zr", 0.9656, 0.4951, 0.0018], ["O", 0.3107, 0.9783, 0.0005], ["Zr", 0.8634, 0.8036, 0.3205], ["O", 0.1307, 0.5435, 0.0809], ["Zr", 0.3643, 0.3185, 0.5658], ["O", 0.2785, 0.7244, 0.2655], ["Zr", 0.8047, 0.5317, 0.645], ["Zr", 0.7628, 0.6676, 0.9156], ["O", 0.2482, 0.2718, 0.4354], ["O", 0.8427, 0.6919, 0.734], ["O", 0.8054, 0.0702, 0.9941], ["O", 0.4146, 0.1852, 0.0325], ["Zr", 0.1481, 0.303, 0.8091], ["Zr", 0.6435, 0.863, 0.1285], ["O", 0.8877, 0.323, 0.969], ["O", 0.938, 0.6689, 0.9794], ["O", 0.3204, 0.5108, 0.9037], ["O", 0.0884, 0.9783, 0.6303], ["O", 0.8156, 0.4934, 0.8304], ["Zr", 0.4761, 0.6048, 0.9599], ["O", 0.6589, 0.0376, 0.2123], ["O", 0.8758, 0.1665, 0.5396], ["O", 0.2643, 0.9509, 0.3326], ["O", 0.0886, 0.2053, 0.6538], ["O", 0.7576, 0.3695, 0.5855], ["O", 0.4604, 0.8626, 0.1912], ["O", 0.4611, 0.8258, 0.5569], ["O", 0.2718, 0.1568, 0.8234], ["O", 0.828, 0.9496, 0.4114], ["O", 0.148, 0.6896, 0.7214], ["O", 0.3168, 0.9235, 0.7185], ["Ga", 0.1335, 0.6626, 0.2023], ["Zr", 0.3968, 0.8308, 0.3736], ["Zr", 0.4959, 0.3093, 0.1348], ["O", 0.6775, 0.268, 0.0971], ["O", 0.6945, 0.7601, 0.5384], ["O", 0.3353, 0.116, 0.5768], ["O", 0.1384, 0.7841, 0.0823], ["O", 0.3938, 0.6098, 0.122], ["O", 0.7878, 0.8458, 0.9204], ["Ga", 0.4524, 0.0561, 0.94], ["Zr", 0.1087, 0.9053, 0.445], ["Zr", 0.7083, 0.2096, 0.6389], ["Zr", 0.6186, 0.3928, 0.4447], ["O", 0.084, 0.4647, 0.8402], ["O", 0.3438, 0.3991, 0.178], ["O", 0.931, 0.471, 0.1858], ["O", 0.0581, 0.155, 0.8805], ["O", 0.7638, 0.5224, 0.0469], ["O", 0.5831, 0.9658, 0.9845], ["O", 0.5998, 0.8496, 0.7455], ["O", 0.0217, 0.9091, 0.2828], ["O", 0.2604, 0.4019, 0.6871], ["O", 0.8967, 0.1602, 0.2431], ["Ga", 0.2548, 0.4471, 0.0453], ["Ga", 0.2292, 0.5538, 0.7695], ["Ga", 0.753, 0.9115, 0.5485], ["Zr", 0.3052, 0.1204, 0.3472], ["O", 0.9417, 0.5434, 0.5394], ["O", 0.2433, 0.7995, 0.4985], ["O", 0.0498, 0.0231, 0.0716], ["O", 0.4756, 0.6628, 0.3805], ["O", 0.7789, 0.6204, 0.3229], ["O", 0.655, 0.0331, 0.6015], ["Ga", 0.9026, 0.1736, 0.9155], ["Ga", 0.7652, 0.1379, 0.1387], ["O", 0.1892, 0.306, 0.9927], ["O", 0.3765, 0.6433, 0.692], ["Ga", 0.9501, 0.0732, 0.6539], ["Zr", 0.5548, 0.7006, 0.6601], ["Zr", 0.987, 0.7901, 0.6994], ["Zr", 0.2008, 0.1226, 0.0116], ["O", 0.4747, 0.0065, 0.4219], ["O", 0.4642, 0.2008, 0.2918], ["O", 0.0024, 0.6786, 0.2966], ["O", 0.5898, 0.4418, 0.261]]}, "run_times": ["r²SCAN and HSE06 on the channel's crystal in our DFT code (8 atoms): 26 s on 16 vCPUs (Intel Xeon).", "melt, quench and vibrations of the glass with PET-MAD, 6 runs (112 atoms): 2,018 to 3,136 s each on 4 vCPUs (AMD EPYC).", "r²SCAN relaxation of the glass in our DFT code, 6 runs (112 atoms): 100 to 1,210 s each on 16 vCPUs (AMD EPYC, Intel Xeon).", "levels of the glass in our DFT code, once with HSE06 and twice with dielectric-dependent PBE0, 6 runs (112 atoms): 332 to 694 s each on 16 vCPUs (AMD EPYC, Intel Xeon).", "melt and quench of the insulator on the channel with PET-MAD, 10 runs (216 atoms): 695 to 1,770 s each on 16 vCPUs (AMD EPYC, Intel Xeon).", "r²SCAN relaxation of the stack in our DFT code, 10 runs (216 atoms): 104 to 413 s each on 16 vCPUs (AMD EPYC, Intel Xeon)."]}